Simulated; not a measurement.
{"formula": "C14H16CdN2O6", "space_group": "P2_1/c", "property": "Bader charges", "method": {"name": "r²SCAN+rVV10, with Bader's analysis of the density", "program": "our DFT code", "known_error": "In our tests on over 100 crystals, our DFT code's and VASP's mean charges of an element differed by 0.01 e in the median, and by about 0.3 e at most, in perchlorates, where our DFT code's match a calculation with all the electrons."}, "notes": ["Sites are numbered by element in the order of the structure's list, and are given only where an element's atoms differ by 0.05 e or more.", "A Bader charge is not an oxidation state: in a salt it's usually smaller, and in an alloy it also counts how the atoms share the space.", "Our own script averages the atoms' charges, and gives any maximum of the density on a bond between two like atoms of a non-metal or metalloid to those atoms.", "The remaining notes are on the crystal's structure and ground state.", "The gap in r²SCAN+rVV10 is typically 20 to 30% too narrow, by our tests."], "values": {"mean_charges_e": {"N": -1.34, "H": 0.22, "Cd": 1.37, "C": 0.39, "O": -1.27}, "charges_of_unlike_sites_e": {"H1": 0.62, "H2": 0.65, "H3": 0.07, "H4": 0.09, "H5": 0.13, "H6": 0.04, "H7": 0.08, "H8": 0.07, "C1": 1.74, "C2": -0.01, "C3": 0.54, "C4": -0.04, "C5": -0.01, "C6": 0.53, "C7": -0.03}, "mean_basin_volumes_Å3": {"N": 14.3, "H": 5.2, "Cd": 14.6, "C": 9.3, "O": 17.0}}, "structure": {"cell": {"a": 9.311, "b": 8.583, "c": 10.995, "beta": 124.15}, "sites": [["N", "4e", 0.2753, 0.0642, 0.0589], ["H", "4e", 0.023, 0.1495, 0.2214], ["H", "4e", 0.0963, 0.5162, 0.8029], ["H", "4e", 0.1795, 0.0513, 0.6412], ["H", "4e", 0.1687, 0.1709, 0.8582], ["H", "4e", 0.2781, 0.7035, 0.3427], ["H", "4e", 0.2987, 0.0398, 0.5614], ["H", "4e", 0.4015, 0.537, 0.7638], ["H", "4e", 0.4511, 0.2297, 0.415], ["Cd", "2a", 0, 0, 0], ["C", "4e", 0.141, 0.6611, 0.0281], ["C", "4e", 0.2591, 0.5263, 0.1227], ["C", "4e", 0.2885, 0.1477, 0.9632], ["C", "4e", 0.4034, 0.6644, 0.3698], ["C", "4e", 0.4154, 0.5761, 0.2689], ["C", "4e", 0.4197, 0.0305, 0.1899], ["C", "4e", 0.4468, 0.2018, -0.0043], ["O", "4e", 0.1012, 0.0635, 0.2402], ["O", "4e", 0.0961, 0.6698, 0.8966], ["O", "4e", 0.094, 0.7464, 0.5881]], "relaxed_in": "r²SCAN+rVV10", "starting_structure": "a measured one from the Crystallography Open Database"}, "ground_state": {"method": "r²SCAN+rVV10", "program": "our DFT code", "energy_above_hull_meV_per_atom": 144, "magnetic_order": "none"}, "run_times": {"this_property": ["Our DFT code, r²SCAN+rVV10 single point with Bader charges (78 atoms, 60 k-points): 39 s on 16 vCPUs (AMD EPYC)."]}}